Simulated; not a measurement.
{"title": "Selective deposition: HfCp(NMe₂)₃ [(cyclopentadienyl)tris(dimethylamido)hafnium] on a layer of the inhibitor BuNH₂ [butylamine] on bare Ru(0001)", "layer": {"each_molecule_binds_by": "BuNH₂ → C₄H₁₀N* + ½ H₂", "molecules_in_the_full_cell": 4, "molecules_per_nm2": 2.5, "note": "The layer is taken as given here, whether or not it would form and last at a process's temperature."}, "notation": "A star marks what is bound to the surface, and an inhibitor's group is written as its formula in square brackets.", "series": [{"series": "Selective deposition: HfCp(NMe₂)₃ [(cyclopentadienyl)tris(dimethylamido)hafnium] on a layer of BuNH₂ [butylamine] on each surface", "what_changes": "the surface"}, {"series": "Selective deposition: each precursor on a layer of BuNH₂ [butylamine] on bare Ru(0001)", "what_changes": "the precursor"}, {"series": "Selective deposition: HfCp(NMe₂)₃ [(cyclopentadienyl)tris(dimethylamido)hafnium] on a layer of each inhibitor on bare Ru(0001)", "what_changes": "the inhibitor"}], "method": {"slab": "The slab was cut from the bulk crystal, with 4 atomic layers. The lowest 2 are held at the bulk's places. Its pattern was then repeated in a wider cell. Learned potentials proposed the layer's packing. For this record DFT relaxed all but the 50 held atoms of the slab's 160 (Ru₁₀₀C₁₆H₄₀N₄), in a periodic cell of 13.49 by 13.49 Å at 120° (1.57 nm²) that is 30 Å high. Those atoms and that height are the full layer's.", "dft": "Plane-wave PAW DFT, with a cutoff of 510 eV (around which the plane waves fade out), a 2×2 mesh of k-points shifted from Γ by 0.5 and 0.5 of a step, Gaussian smearing of 0.2 eV and a dipole correction. Each gas is one molecule in a box, at the same cutoff. Structures were converged on r²SCAN+rVV10's own forces, to 0.05 eV/Å, or at worst 0.1, unless a doubt says otherwise, by our optimiser, in which a learned potential only chooses the next point. Each energy is then a single point with a search for lower electronic states, magnetic ones included. The values in optB88-vdW and rev-vdW-DF2 are such single points on r²SCAN+rVV10's structures, and not those methods' own minima or saddles.", "search": "The structures were proposed by the potential PET-MAD (PET-MAD-S 1.6, learned from r²SCAN without spin), with D3(BJ) added. For binding, the whole precursor was dropped on the layer from up to 30 starts, and the lowest were briefly annealed with the layer. A reaction's own start counts as bound too, unless the potential's way in to it has a hump that would hinder it. A lower start behind such a hump is noted, or listed as a reaction if it binds by over 1.8 eV. Each search's energies count from the lowest, in DFT, of a few forms of the layer alone, among them any lower one that it had itself made. These reactions were searched, unless a note says otherwise: the sort that is fastest on the clean face and up to two others, at the roomiest places that the layer leaves, and the likeliest of a few sorts of attack on the inhibitor. For each, the precursor was lowered into the layer from up to 30 starts, held with its bonds half made, and annealed. The lowest structures were climbed to saddles, or scanned along those bonds. Where the top was low, the precursor was also drawn back out by stages, to look for a higher point on its way in. DFT then converged the best path's top and its products, but didn't follow the path between them. A saddle has a negative curvature in DFT along the reacting bonds, and may have soft unstable motions besides. Where none was reached, the top is a structure that springs held, without the springs' energy, which can lie above or below the true saddle. Where the way in has a top too, the values are for the one whose free energy at 500 K is estimated to be higher, and each rate takes whichever is higher by its own method and temperature. A second learned potential also annealed some of the best structures, and its structure is used where DFT found that clearly lower. Where that had lowered a saddle much, its products were also relaxed from there, and are given if they're clearly lower. A lower pose or path, or another reaction altogether, may exist.", "states": "All of these are r²SCAN+rVV10's, unless a key names another method. An atom's number is its place in the cell, and a bonded neighbour is any atom within about 1.3 times the sum of the covalent radii, which at a saddle can be a mere contact. Energies count from the surface before the step, with any arriving gas far away. The dipole is the whole cell's, and is positive where its positive end is on top. The room above a site is the mean distance to the inhibitors' nearest heavy atom from points 1.5, 3 and 4.5 Å above it, each counted up to 6 Å. Positions are those of the precursor and the atoms that hold it, with the vacuum along +z.", "rates": "Rates are by transition-state theory, from each named method's energies on r²SCAN+rVV10's structures, with a value for each temperature. The spread is the range of the methods' logarithms. rev-vdW-DF2 and optB88-vdW are close kin, so their agreement shows little. Gases are ideal, with their translation, rigid rotation, symmetry number and spin. Estimated vibrations come from a rule of ours, which turns a gas's rigid motions into soft vibrations and is fitted to calculated ones, so their prefactors are only typical ones. On 919 calculated states, most of them outside that fit, it misses the free energy's thermal part by 12% on average (about 13-fold in a rate at 280 °C), and by far more with bulky ligands, so it's shifted to match a like calculated state where there is one. For a bulky precursor that is bonded or reacting on an insulator's layer, that shift instead comes from fits of ours to how tightly its structure is held, made on about 4,000 calculated states. With each face left out in turn, they miss those states' thermal part by 5% on average (about threefold in a rate at 250 °C). They're less sure in the most crowded states, and at a top that is no saddle. On a conductor's layer the same fits are used, and are less sure, since they were made on insulators. They're corrected there by half of their mean miss on the clean face, for that precursor or else for others. Every site is taken to cover 0.2 nm², to match the calculated one, to ignore its neighbours and to trap each molecule that strikes it while it's empty. Desorption follows from that by detailed balance. “At once” marks a constant over kT/h, about 10¹³ s⁻¹, where this theory fails and no spread is given. A reaction's rate is how fast an unreacted site is converted for good, if that were its only reaction. A product can fall back until its by-product leaves, or until a further step uses it up, which is assumed to take a second. Only the time that a site spends unreacted is counted, so a rate can exceed that step's. An H atom that splits off an arriving molecule on a metal is assumed not to return. The rate includes the wait for a molecule, so it can't exceed the collisions, and methods that all reach that limit may still differ on the barrier. Tunnelling, other conformers and a weakly bound molecule's free gliding are left out, so the spread isn't the whole error. These are single steps on an ideal face, and not rates of growth."}, "known_errors": ["This method's transition states missed our check against measurements: r²SCAN+rVV10 put 18 of 19, mostly of small molecules on silicon and metals, lower against the gas than experiments do, and was off by 0.38 eV on average (76% of their mean size, or 3.7 decades in a rate at 250 °C), and rev-vdW-DF2 by 0.30 eV (59%). A second check judged r²SCAN+rVV10's mean errors by pass marks that we fixed beforehand. Its measurements are mostly of small molecules, and its desorptions mostly of weakly bound ones, near 200 K. The 55 free-energy barriers to desorption from metals were 22% off, mostly too high, which passes, but is no better than guessing one value for all (rev-vdW-DF2 was 30% off, mostly too low, and misses). Without Au and Ag r²SCAN+rVV10's error is 32%, which would miss. The 31 on bare oxides and graphite were 18% off, which passes (rev-vdW-DF2 was 29% off, and misses). The 20 prefactors of desorption were 1.5 decades off, mostly too high, which only just passes, but is no better than guessing one value for all. The 16 free-energy barriers to a first reaction on metals were 26% off, mostly too low, which misses (rev-vdW-DF2 was 26% off, mostly too low, and misses). The 14 free-energy barriers to a layer's decomposition on metals were 51% off, mostly too high, which misses, and is no better than guessing one value for all (rev-vdW-DF2 was 50% off, and misses). The worst was four times too high, in a perfect layer that left its fragments no free site, and 3 more layers gave no value. The 10 chances that a precursor reacts at a collision were 4.2 decades off, too high in 8, which misses, and is no better than guessing one value for all (rev-vdW-DF2 was 4.0 decades off, too high in 8, and misses). About half of those references are our estimates from the dose that saturates a face, whereas the calculation is for its best site. The 12 chances that H₂ or CH₄ reacts at a collision with a metal were 1.6 decades off, too high in 12, which passes (rev-vdW-DF2 was 1.0 decades off, too high in 10, and passes). The 43 full layers' densities were 27% off, which misses. On metals the outcome was right for 42 of 43 molecules that react on heating, and 18 of 27 that leave whole, which misses. Another 5 of its slowest cases hadn't ended. No rate was checked for a precursor of Mo, Ru or Hf, on a native oxide, or for any precursor on a layer.", "The layer is one packing in a small periodic cell, on an ideal slab, and a missing molecule repeats in every cell. A real layer has a range of gaps, and boundaries and dirt, and can spread aside to make room. A co-reactant can also change it, as by hydrolysing a silane's remaining ligands. So these numbers don't say whether a real film grows. No barrier in a layer has been checked against a measurement.", "Forty cases on layers were searched again, from another seed and with twice the effort. In r²SCAN+rVV10, 76 bound states moved by 0.06 eV on average (5% of the binding), and three were lower by 0.2 to 0.9 eV. 126 reactions' tops moved by 0.15 eV (13% of their mean distance from the gas's level): 12 were lower by 0.2 to 1.3 eV, and 14 higher by 0.2 to 1.0. So the fastest rate at 250 °C moved over a hundredfold on 17 of 75 faces. Both searches share their potentials and their rules for sites, and can miss the same path.", "Outside the rates, energies are electronic ones, extrapolated to no smearing, with no zero-point, thermal or entropy terms and no spin–orbit coupling. They hold for this slab and coverage, and the slab's size wasn't varied for this case.", "These are calculated steps on ideal slabs, and no forecast of whether or where a film grows, even where the methods agree. A rule that we built on such steps called 22 of 50 published cases of selective deposition rightly (44%), where always saying “no selectivity” gets 25."], "on_the_full_layer": {"the_layer_alone": {"room_above_the_roomiest_site_Å": 3.1, "work_function_eV": 3.01, "dipole_e_Å": 1.87}, "binding": {"value": {"quantity": "adsorption energy of the whole precursor, which is negative where it binds", "eV": {"r²SCAN+rVV10": -0.88, "optB88-vdW": -1.09, "rev-vdW-DF2": -0.73}, "agreement": "The slab's 3 methods with dispersion agree on the sign, and span 0.36 eV, or 41% of r²SCAN+rVV10's value."}, "held_by": "no bond or hydrogen bond, going by distances", "shortest_distances_Å": {"its H to an inhibitor's H": 1.99}, "height_of_its_Hf_above_the_undisturbed_layer's_highest_heavy_atom_Å": 2.1, "bader_charge_of_the_bound_molecule_e": -0.01}, "reactions": [{"sort": "scission of one of its C–H bonds", "equation": "HfCp(NMe₂)₃ → C₁₁H₂₂HfN₃* + H*, by C–H scission", "outcome": "DFT converged a saddle, which in the learned potential leads from the whole precursor to the products.", "doubts": ["Some of these results are doubtful; see the notes after them."], "values": [{"quantity": "energy of the saddle, from the layer and the gas apart", "eV": {"r²SCAN+rVV10": 0.39, "optB88-vdW": 0.36, "rev-vdW-DF2": 0.63}, "agreement": "The slab's 3 methods with dispersion agree on the sign, and span 0.27 eV, or 69% of r²SCAN+rVV10's value."}, {"quantity": "barrier, from the bound precursor to the saddle", "eV": {"r²SCAN+rVV10": 1.27, "optB88-vdW": 1.45, "rev-vdW-DF2": 1.36}, "agreement": "The slab's 3 methods with dispersion span 0.18 eV, or 14% of r²SCAN+rVV10's value."}, {"quantity": "that top less the same reaction's on the clean face, each from its own reactants apart, in its own cell and at its own best site, which needn't be the same one", "eV": {"r²SCAN+rVV10": 3.44, "optB88-vdW": 2.54, "rev-vdW-DF2": 2.96}, "agreement": "The slab's 3 methods with dispersion agree on the sign, and span 0.90 eV, or 26% of r²SCAN+rVV10's value."}, {"quantity": "reaction energy with all the products on the surface, from the layer and the gas apart", "eV": {"r²SCAN+rVV10": -1.09, "optB88-vdW": -0.8, "rev-vdW-DF2": -0.68}, "agreement": "The slab's 3 methods with dispersion agree on the sign, and span 0.41 eV, or 38% of r²SCAN+rVV10's value."}], "states": [{"state": "the reaction's top", "energy_eV": 0.39, "lengths_Å": {"C181–H186": 1.64, "H186–Ru84": 1.69, "C181–Ru84": 2.41}, "height_of_its_Hf_above_the_undisturbed_layer's_highest_heavy_atom_Å": 1.3, "bonded_neighbours_Å": {"Ru84": "H186 1.69, C181 2.41, 9 Ru at 2.66 to 2.76", "C181": "H184 1.08, H185 1.10, N182 1.42, Ru84 2.41", "H186": "Ru84 1.69"}, "bader_charges_e": {"Ru84": 0.05, "C181": 0.26, "H186": -0.09}, "work_function_eV": 2.79, "dipole_e_Å": 2.05}, {"state": "the products on the surface", "energy_eV": -1.09, "lengths_Å": {"C181–H186": 3.08, "H186–Ru84": 1.86, "C181–Ru84": 2.19}, "height_of_its_Hf_above_the_undisturbed_layer's_highest_heavy_atom_Å": 0.7, "bonded_neighbours_Å": {"Ru84": "H186 1.86, C181 2.19, 9 Ru at 2.61 to 2.81", "C181": "H184 1.16, H185 1.19, N182 1.45, Ru84 2.19, Ru80 2.42, Ru85 2.43", "H186": "Ru84 1.86, Ru88 1.89, Ru83 1.94"}, "bader_charges_e": {"Ru84": 0.16, "C181": 0.09, "H186": -0.3}, "work_function_eV": 2.73, "dipole_e_Å": 2.1}], "positions_Å": {"the reaction's top": "Ru84 2.70 3.11 12.43; Hf161 2.18 3.52 17.95; C162 3.01 2.39 20.04; C163 3.94 2.09 19.02; C164 3.30 1.24 18.08; C165 1.97 1.04 18.51; C166 1.80 1.75 19.72; H167 3.20 3.02 20.90; H168 4.96 2.43 18.96; H169 3.75 0.85 17.18; H170 1.23 0.45 18.00; H171 0.89 1.80 20.31; C172 3.67 6.30 18.65; N173 2.60 5.34 18.80; C174 1.80 5.65 19.97; H175 4.34 6.31 19.52; H176 3.27 7.32 18.54; H177 4.27 6.10 17.77; H178 1.00 4.93 20.11; H179 1.34 6.65 19.88; H180 2.41 5.66 20.89; C181 2.68 2.79 14.82; N182 2.91 3.53 16.01; C183 4.31 3.77 16.25; H184 1.63 2.57 14.73; H185 3.31 1.89 14.78; H186 3.53 3.72 13.77; H187 4.90 2.85 16.13; H188 4.49 4.14 17.27; H189 4.72 4.54 15.58; C190 -0.93 2.80 18.40; N191 0.13 3.61 17.85; C192 -0.39 4.92 17.48; H193 -1.82 2.81 17.76; H194 -1.26 3.17 19.39; H195 -0.63 1.76 18.52; H196 -0.92 5.40 18.32; H197 0.42 5.60 17.18; H198 -1.10 4.85 16.64"}, "notes_on_the_results": {"doubts": ["The search moved inhibitors by up to 2.5 Å across the face, and the energies include that. No barrier to those moves was calculated, so the layer may block more than this shows."]}}, {"sort": "scission of its Hf–NMe₂ bond", "equation": "HfCp(NMe₂)₃ → Hf(C₅H₅)(NMe₂)₂* + NMe₂*", "outcome": "DFT converged a saddle.", "doubts": ["Some of these results are doubtful; see the notes after them."], "values": [{"quantity": "energy of the saddle, from the layer and the gas apart", "eV": {"r²SCAN+rVV10": 1.39, "optB88-vdW": 1.45, "rev-vdW-DF2": 1.71}, "agreement": "The slab's 3 methods with dispersion agree on the sign, and span 0.32 eV, or 23% of r²SCAN+rVV10's value."}, {"quantity": "barrier, from the bound precursor to the saddle", "eV": {"r²SCAN+rVV10": 2.27, "optB88-vdW": 2.54, "rev-vdW-DF2": 2.44}, "agreement": "The slab's 3 methods with dispersion span 0.27 eV, or 12% of r²SCAN+rVV10's value."}, {"quantity": "that top less the same reaction's on the clean face, each from its own reactants apart, in its own cell and at its own best site, which needn't be the same one", "eV": {"r²SCAN+rVV10": 3.87, "optB88-vdW": 3.16, "rev-vdW-DF2": 3.48}, "agreement": "The slab's 3 methods with dispersion agree on the sign, and span 0.71 eV, or 18% of r²SCAN+rVV10's value."}, {"quantity": "reaction energy with all the products on the surface, from the layer and the gas apart", "eV": {"r²SCAN+rVV10": 0.03, "optB88-vdW": 0.11, "rev-vdW-DF2": 0.36}, "agreement": "The slab's 3 methods with dispersion agree on the sign, and span 0.33 eV."}], "states": [{"state": "the reaction's top", "energy_eV": 1.39, "lengths_Å": {"Hf161–N173": 3.28, "N173–Ru84": 2.45}, "height_of_its_Hf_above_the_undisturbed_layer's_highest_heavy_atom_Å": 0.7, "bonded_neighbours_Å": {"Ru84": "N173 2.45, 9 Ru at 2.66 to 2.74", "Hf161": "N182 2.02, N191 2.04, N150 2.27, C162 2.50, C166 2.54, C163 2.54, C164 2.60, C165 2.60", "N173": "C174 1.44, C172 1.45, Ru84 2.45"}, "bader_charges_e": {"Ru84": 0.09, "Hf161": 2.35, "N173": -1.09}, "work_function_eV": 2.61, "dipole_e_Å": 2.2}, {"state": "the products on the surface", "energy_eV": 0.03, "lengths_Å": {"Hf161–N173": 6.1, "N173–Ru84": 2.15}, "height_of_its_Hf_above_the_undisturbed_layer's_highest_heavy_atom_Å": 1.1, "bonded_neighbours_Å": {"Ru84": "N173 2.15, 9 Ru at 2.59 to 2.75", "Hf161": "N191 2.01, N182 2.01, N150 2.25, C163 2.48, C164 2.49, C162 2.50, C165 2.52, C166 2.54, C190 2.77", "N173": "C172 1.45, C174 1.45, Ru84 2.15, Ru83 2.18"}, "bader_charges_e": {"Ru84": 0.12, "Hf161": 2.34, "N173": -1.06}, "work_function_eV": 1.97, "dipole_e_Å": 2.76}], "notes_on_the_results": {"doubts": ["Its saddle wasn't followed down to the reactants and the products.", "The search moved inhibitors by up to 1.7 Å across the face, and the energies include that. No barrier to those moves was calculated, so the layer may block more than this shows."]}}, {"sort": "an attack at the inhibitor's own N–H", "equation": "[C₄H₉N]H* + HfCp(NMe₂)₃ → [C₄H₉N]Hf(C₅H₅)(NMe₂)₂* + HNMe₂", "outcome": "DFT converged a saddle. On the way in between the inhibitors, the potential found no hump that lay above both its own top of the reaction and a level 1.1 eV under the gas.", "doubts": ["Some of these results are doubtful; see the notes after them."], "values": [{"quantity": "energy of the saddle, from the layer and the gas apart", "eV": {"r²SCAN+rVV10": 0.47, "optB88-vdW": 0.32, "rev-vdW-DF2": 0.66}, "agreement": "The slab's 3 methods with dispersion agree on the sign, and span 0.34 eV, or 72% of r²SCAN+rVV10's value."}, {"quantity": "barrier, from the bound precursor to the saddle", "eV": {"r²SCAN+rVV10": 1.35, "optB88-vdW": 1.42, "rev-vdW-DF2": 1.39}, "agreement": "The slab's 3 methods with dispersion span 0.07 eV, or 5% of r²SCAN+rVV10's value."}, {"quantity": "reaction energy with all the products on the surface, from the layer and the gas apart", "eV": {"r²SCAN+rVV10": -0.14, "optB88-vdW": -0.36, "rev-vdW-DF2": 0.04}, "agreement": "The slab's 3 methods with dispersion disagree on the sign, and span 0.40 eV, or 286% of r²SCAN+rVV10's value."}, {"quantity": "reaction energy with its last product in the gas, from the layer and the gas apart", "eV": {"r²SCAN+rVV10": 0.35, "optB88-vdW": 0.1, "rev-vdW-DF2": 0.4}, "agreement": "The slab's 3 methods with dispersion agree on the sign, and span 0.30 eV, or 86% of r²SCAN+rVV10's value."}], "states": [{"state": "the reaction's top", "energy_eV": 0.47, "lengths_Å": {"H160–N173": 1.04, "Hf161–N150": 3.16, "N150–H160": 1.85, "Hf161–N173": 2.35}, "height_of_its_Hf_above_the_undisturbed_layer's_highest_heavy_atom_Å": 1.0, "bonded_neighbours_Å": {"N150": "H159 1.02, C149 1.45, Ru89 2.18", "H160": "N173 1.04", "Hf161": "N182 2.01, N191 2.06, N173 2.35, C164 2.49, C165 2.50, C166 2.51, C163 2.52, C162 2.52, C181 2.85", "N173": "H160 1.04, C174 1.47, C172 1.48, Hf161 2.35"}, "bader_charges_e": {"N150": -1.14, "H160": 0.46, "Hf161": 2.34, "N173": -1.19}, "work_function_eV": 2.15, "dipole_e_Å": 2.61}, {"state": "the products on the surface", "energy_eV": -0.14, "lengths_Å": {"H160–N173": 1.02, "Hf161–N150": 2.09, "N150–H160": 2.4, "Hf161–N173": 2.58}, "height_of_its_Hf_above_the_undisturbed_layer's_highest_heavy_atom_Å": 1.4, "bonded_neighbours_Å": {"N150": "H159 1.02, C149 1.44, Hf161 2.09", "H160": "N173 1.02", "Hf161": "N191 2.07, N150 2.09, N182 2.09, N173 2.58, C165 2.51, C164 2.52, C166 2.56, C163 2.57, C162 2.60", "N173": "H160 1.02, C174 1.47, C172 1.47, Hf161 2.58"}, "bader_charges_e": {"N150": -1.26, "H160": 0.38, "Hf161": 2.4, "N173": -1.08}, "work_function_eV": 3.29, "dipole_e_Å": 1.63}, {"state": "the surface without what leaves", "energy_eV": 0.35, "lengths_Å": {"Hf161–N150": 2.03}, "height_of_its_Hf_above_the_undisturbed_layer's_highest_heavy_atom_Å": 1.0, "bonded_neighbours_Å": {"N150": "H159 1.03, C149 1.44, Hf161 2.03", "Hf161": "N150 2.03, N182 2.05, N191 2.05, C164 2.52, C163 2.53, C162 2.55, C165 2.55, C166 2.56"}, "bader_charges_e": {"N150": -1.3, "Hf161": 2.36}, "work_function_eV": 3.21, "dipole_e_Å": 1.7}], "notes_on_the_results": {"doubts": ["Its saddle wasn't followed down to the reactants and the products."]}}], "rates": {"celsius": [150, 250, 350], "gas_pressure_Pa": 10, "log10_collisions_with_a_site_per_second": [4.1, 4.1, 4.0], "the_whole_molecule": {"vibrations": "estimated", "entropy_of_adsorption_J_per_mol_K_at_250_C_and_1_bar": -215, "desorption": {"log10_prefactor_per_second_at_250_C": 19.1, "arrhenius_activation_energy_eV_at_250_C": {"r²SCAN+rVV10": 0.77, "optB88-vdW": 0.98}, "log10_rate_constant_per_second": {"r²SCAN+rVV10": [9.9, 11.7, 12.9], "rev-vdW-DF2": [11.7, "at once", "at once"], "optB88-vdW": [7.4, 9.7, 11.2], "spread": [4.3, null, null]}}, "log10_share_of_sites_taken_if_it_did_not_react": {"r²SCAN+rVV10": [-5.8, -7.6, -8.8], "rev-vdW-DF2": [-7.6, -9.1, -10.1], "optB88-vdW": [-3.3, -5.6, -7.1], "spread": [4.3, 3.5, 3.0]}}, "reactions": [{"equation": "HfCp(NMe₂)₃ → C₁₁H₂₂HfN₃* + H*, by C–H scission", "note": "By r²SCAN+rVV10 at 350 °C its H could return within a second, so its rate holds only if that H is carried off.", "vibrations": "estimated", "over_its_transition_state_from_the_bound_molecule": {"log10_prefactor_per_second_at_250_C": 11.2, "arrhenius_activation_energy_eV_at_250_C": {"r²SCAN+rVV10": 1.06, "rev-vdW-DF2": 1.15, "optB88-vdW": 1.25}, "log10_rate_constant_per_second": {"r²SCAN+rVV10": [-1.5, 0.9, 2.6], "rev-vdW-DF2": [-2.6, 0.0, 1.8], "optB88-vdW": [-3.7, -0.9, 1.1], "spread": [2.2, 1.8, 1.5]}}, "log10_reverse_rate_constant_per_second": {"r²SCAN+rVV10": [-4.4, -1.0, 1.4], "rev-vdW-DF2": [-2.4, 0.6, 2.7], "optB88-vdW": [-0.7, 2.0, 3.9], "spread": [3.7, 3.0, 2.5]}, "log10_chance_that_a_colliding_molecule_reacts_before_it_leaves": {"r²SCAN+rVV10": [-11.4, -10.8, -10.3], "rev-vdW-DF2": [-14.3, -13.1, -12.3], "optB88-vdW": [-11.1, -10.5, -10.1], "spread": [3.2, 2.6, 2.2]}, "log10_rate_per_site_per_second_if_it_were_the_only_reaction": {"r²SCAN+rVV10": [-7.3, -6.7, -6.3], "rev-vdW-DF2": [-10.2, -9.1, -8.2], "optB88-vdW": [-7.0, -6.5, -6.1], "spread": [3.2, 2.6, 2.1]}}, {"equation": "HfCp(NMe₂)₃ → Hf(C₅H₅)(NMe₂)₂* + NMe₂*", "note": "By r²SCAN+rVV10 at 350 °C its product mostly falls back, so its rate rests on the assumed further step, and would be higher if that is quicker.", "vibrations": "estimated", "over_its_transition_state_from_the_bound_molecule": {"log10_prefactor_per_second_at_250_C": 10.3, "log10_rate_constant_per_second": {"r²SCAN+rVV10": [-15.3, -10.4, -7.1], "rev-vdW-DF2": [-17.3, -12.0, -8.4], "optB88-vdW": [-18.5, -13.0, -9.3], "spread": [3.2, 2.6, 2.2]}}, "log10_rate_per_site_per_second_if_it_were_the_only_reaction": {"r²SCAN+rVV10": [-21.1, -18.1, -16.8], "rev-vdW-DF2": [-24.9, -21.1, -19.5], "optB88-vdW": [-21.8, -18.7, -17.4], "spread": [3.8, 3.0, 2.7]}}, {"equation": "[C₄H₉N]H* + HfCp(NMe₂)₃ → [C₄H₉N]Hf(C₅H₅)(NMe₂)₂* + HNMe₂, where the inhibitor's group is in square brackets", "vibrations": "estimated", "over_its_transition_state_from_the_bound_molecule": {"log10_prefactor_per_second_at_250_C": 10.1, "log10_rate_constant_per_second": {"r²SCAN+rVV10": [-5.5, -2.6, -0.5], "rev-vdW-DF2": [-6.0, -2.9, -0.8], "optB88-vdW": [-6.3, -3.2, -1.1], "spread": [0.8, 0.6, 0.6]}}, "log10_rate_per_site_per_second_if_it_were_the_only_reaction": {"r²SCAN+rVV10": [-11.3, -10.2, -9.4], "rev-vdW-DF2": [-13.6, -12.0, -10.9], "optB88-vdW": [-9.6, -8.8, -8.2], "spread": [4.0, 3.2, 2.7]}}]}}, "on_the_layer_with_one_molecule_missing": {"the_layer_alone": {"room_above_the_roomiest_site_Å": 3.9, "work_function_eV": 3.27, "dipole_e_Å": 1.65}, "binding": {"value": {"quantity": "adsorption energy of the whole precursor, which is negative where it binds", "eV": {"r²SCAN+rVV10": -1.98, "optB88-vdW": -1.82, "rev-vdW-DF2": -1.7}, "agreement": "The slab's 3 methods with dispersion agree on the sign, and span 0.28 eV, or 14% of r²SCAN+rVV10's value."}, "held_by": "bonding of its C to the face's Ru", "shortest_distances_Å": {"its C to the face's Ru": 2.15}, "height_of_its_Hf_above_the_undisturbed_layer's_highest_heavy_atom_Å": -0.1, "bader_charge_of_the_bound_molecule_e": -0.41}, "reactions": [{"sort": "scission of one of its C–H bonds", "equation": "HfCp(NMe₂)₃ → C₁₁H₂₂HfN₃* + H*, by C–H scission", "outcome": "DFT converged a saddle. On the way in between the inhibitors, the potential found no hump that lay above both its own top of the reaction and a level 1.1 eV under the gas.", "doubts": ["Some of these results are doubtful; see the notes after them."], "values": [{"quantity": "energy of the saddle, from the layer and the gas apart", "eV": {"r²SCAN+rVV10": -1.26, "optB88-vdW": -1.14, "rev-vdW-DF2": -0.96}, "agreement": "The slab's 3 methods with dispersion agree on the sign, and span 0.30 eV, or 24% of r²SCAN+rVV10's value."}, {"quantity": "barrier, from the bound precursor to the saddle", "eV": {"r²SCAN+rVV10": 0.72, "optB88-vdW": 0.68, "rev-vdW-DF2": 0.74}, "agreement": "The slab's 3 methods with dispersion span 0.06 eV, or 8% of r²SCAN+rVV10's value."}, {"quantity": "that top less the same reaction's on the clean face, each from its own reactants apart, in its own cell and at its own best site, which needn't be the same one", "eV": {"r²SCAN+rVV10": 1.79, "optB88-vdW": 1.04, "rev-vdW-DF2": 1.38}, "agreement": "The slab's 3 methods with dispersion agree on the sign, and span 0.75 eV, or 42% of r²SCAN+rVV10's value."}, {"quantity": "reaction energy with all the products on the surface, from the layer and the gas apart", "eV": {"r²SCAN+rVV10": -2.0, "optB88-vdW": -1.78, "rev-vdW-DF2": -1.59}, "agreement": "The slab's 3 methods with dispersion agree on the sign, and span 0.41 eV, or 20% of r²SCAN+rVV10's value."}], "states": [{"state": "the reaction's top", "energy_eV": -1.26, "lengths_Å": {"C147–H152": 1.47, "H152–Ru93": 1.68, "C147–Ru93": 2.08}, "height_of_its_Hf_above_the_undisturbed_layer's_highest_heavy_atom_Å": 0.0, "bonded_neighbours_Å": {"Ru93": "H152 1.68, C147 2.08, 9 Ru at 2.65 to 2.75", "C147": "C148 1.47, C151 1.48, Ru93 2.08, Ru89 2.34, Ru88 2.51, Hf146 2.64", "H152": "Ru93 1.68"}, "bader_charges_e": {"Ru93": 0.05, "C147": -0.31, "H152": -0.01}, "work_function_eV": 3.05, "dipole_e_Å": 1.83}, {"state": "the products on the surface", "energy_eV": -2.0, "lengths_Å": {"C147–H152": 3.02, "H152–Ru93": 1.85, "C147–Ru93": 2.1}, "height_of_its_Hf_above_the_undisturbed_layer's_highest_heavy_atom_Å": -0.1, "bonded_neighbours_Å": {"Ru93": "H152 1.85, C147 2.10, 9 Ru at 2.69 to 2.74", "C147": "C151 1.47, C148 1.47, Ru93 2.10, Ru89 2.35, Ru88 2.45, Hf146 2.56", "H152": "Ru93 1.85, Ru98 1.90, Ru97 1.92"}, "bader_charges_e": {"Ru93": 0.18, "C147": -0.41, "H152": -0.29}, "work_function_eV": 3.16, "dipole_e_Å": 1.74}], "positions_Å": {"the reaction's top": "Ru88 4.04 5.43 12.34; Ru89 1.32 5.43 12.33; Ru93 2.68 7.83 12.45; Hf146 2.47 6.74 16.67; C147 2.53 6.49 14.04; C148 3.64 5.76 14.67; C149 3.11 4.66 15.43; C150 1.72 4.71 15.38; C151 1.32 5.83 14.57; H152 2.50 7.96 14.11; H153 4.66 6.10 14.69; H154 3.71 3.93 15.95; H155 1.04 4.03 15.88; H156 0.34 6.30 14.61; C157 4.36 9.01 16.02; N158 3.02 8.69 16.47; C159 2.18 9.86 16.48; H160 4.84 9.76 16.67; H161 5.01 8.13 16.01; H162 4.35 9.42 14.99; H163 1.16 9.60 16.78; H164 2.56 10.63 17.16; H165 2.14 10.30 15.47; C166 4.60 6.87 18.99; N167 3.59 6.13 18.26; C168 3.35 4.83 18.86; H169 4.29 7.05 20.03; H170 5.56 6.33 19.02; H171 4.78 7.84 18.52; H172 4.25 4.20 18.84; H173 3.06 4.93 19.92; H174 2.55 4.30 18.35; C175 -0.70 6.15 17.19; N176 0.57 6.80 17.42; C177 0.54 7.53 18.68; H178 -0.93 5.42 17.98; H179 -1.52 6.88 17.19; H180 -0.72 5.63 16.23; H181 -0.23 8.32 18.66; H182 1.50 8.01 18.88; H183 0.31 6.87 19.53"}, "notes_on_the_results": {"doubts": ["Its saddle wasn't followed down to the reactants and the products."]}}], "not_searched": ["No further reaction was searched, since in the learned potential the precursor reacts freely with the face itself."], "rates": {"celsius": [150, 250, 350], "gas_pressure_Pa": 10, "log10_collisions_with_a_site_per_second": [4.1, 4.1, 4.0], "the_whole_molecule": {"vibrations": "estimated", "entropy_of_adsorption_J_per_mol_K_at_250_C_and_1_bar": -243, "desorption": {"log10_prefactor_per_second_at_250_C": 20.5, "arrhenius_activation_energy_eV_at_250_C": {"r²SCAN+rVV10": 2.02, "rev-vdW-DF2": 1.73, "optB88-vdW": 1.85}, "log10_rate_constant_per_second": {"r²SCAN+rVV10": [-3.5, 1.1, 4.2], "rev-vdW-DF2": [-0.1, 3.9, 6.5], "optB88-vdW": [-1.6, 2.7, 5.5], "spread": [3.4, 2.8, 2.3]}}, "log10_share_of_sites_taken_if_it_did_not_react": {"r²SCAN+rVV10": [0.0, 0.0, -0.4], "rev-vdW-DF2": [0.0, -0.2, -2.5], "optB88-vdW": [0.0, 0.0, -1.5], "spread": [0.0, 0.2, 2.1]}}, "reactions": [{"equation": "HfCp(NMe₂)₃ → C₁₁H₂₂HfN₃* + H*, by C–H scission", "note": "By r²SCAN+rVV10 at 150 °C its H could return within a second, so its rate holds only if that H is carried off.", "vibrations": "estimated", "over_its_transition_state_from_the_bound_molecule": {"log10_prefactor_per_second_at_250_C": 13.6, "arrhenius_activation_energy_eV_at_250_C": {"r²SCAN+rVV10": 0.67, "rev-vdW-DF2": 0.69, "optB88-vdW": 0.63}, "log10_rate_constant_per_second": {"r²SCAN+rVV10": [5.7, 7.2, 8.2], "rev-vdW-DF2": [5.4, 6.9, 8.0], "optB88-vdW": [6.1, 7.5, 8.5], "spread": [0.7, 0.6, 0.5]}}, "log10_reverse_rate_constant_per_second": {"r²SCAN+rVV10": [4.1, 5.9, 7.1], "rev-vdW-DF2": [5.3, 6.8, 7.8], "optB88-vdW": [5.3, 6.8, 7.9], "spread": [1.2, 0.9, 0.8]}, "log10_chance_that_a_colliding_molecule_reacts_before_it_leaves": {"r²SCAN+rVV10": [0.0, 0.0, 0.0], "rev-vdW-DF2": [0.0, 0.0, 0.0], "optB88-vdW": [0.0, 0.0, 0.0], "spread": [0.0, 0.0, 0.0]}, "log10_rate_per_site_per_second": {"r²SCAN+rVV10": [4.1, 4.1, 4.0], "rev-vdW-DF2": [4.1, 4.1, 4.0], "optB88-vdW": [4.1, 4.1, 4.0], "spread": [0.0, 0.0, 0.0]}}]}}, "run_times": ["annealing of the layer with the learned potential PET-MAD and D3(BJ), 2 runs (145 to 160 atoms): 325 to 338 s each on 16 vCPUs (AMD EPYC).", "search for the precursor's poses on the layer with the learned potential PET-MAD and D3(BJ), 2 runs (183 to 198 atoms): 790 to 891 s each on 16 vCPUs (AMD EPYC).", "search for the precursor's reaction in the layer with the learned potential PET-MAD and D3(BJ), 4 runs (183 to 198 atoms): 2,108 to 3,436 s each on 16 vCPUs (AMD EPYC).", "r²SCAN+rVV10 relaxation of a molecule in the DFT code, with the learned potential PET-MAD choosing the steps (38 atoms): 99 s on 16 vCPUs (AMD EPYC).", "r²SCAN+rVV10 single point of a molecule in the DFT code, with a search for lower electronic states (38 atoms): 65 s on 16 vCPUs (AMD EPYC).", "r²SCAN+rVV10 relaxation, with the learned potential PET-MAD choosing the steps, 20 runs (145 to 198 atoms): 78 to 2,006 s each on 16 vCPUs (AMD EPYC, Intel Xeon).", "anneals by molecular dynamics, and relaxations with a learned potential, and not DFT, 9 runs (183 to 198 atoms): 62 to 242 s each on one shared H100.", "r²SCAN+rVV10 single point, with a search for lower electronic states, 13 runs (145 to 198 atoms): 1,598 to 9,311 s each on 16 vCPUs (AMD EPYC, Intel Xeon).", "r²SCAN+rVV10 search for a saddle in the DFT code, with the learned potential PET-MAD choosing the steps, 8 runs (183 to 198 atoms): 466 to 2,291 s each on 16 vCPUs (AMD EPYC, Intel Xeon).", "r²SCAN+rVV10 relaxation of a molecule in the DFT code, with the learned potential PET-MAD choosing the steps (10 atoms): 28 s on 8 vCPUs (AMD EPYC).", "r²SCAN+rVV10 single point of a molecule in the DFT code, with a search for lower electronic states (10 atoms): 24 s on 8 vCPUs (AMD EPYC).", "rev-vdW-DF2 single point, with a search for lower electronic states, 13 runs (145 to 198 atoms): 774 to 4,485 s each on 16 vCPUs (AMD EPYC, Intel Xeon).", "optB88-vdW single point, with a search for lower electronic states, 13 runs (145 to 198 atoms): 945 to 3,285 s each on 16 vCPUs (AMD EPYC, Intel Xeon).", "rev-vdW-DF2 single point of a molecule in the DFT code, with a search for lower electronic states (38 atoms): 35 s on 16 vCPUs (AMD EPYC).", "optB88-vdW single point of a molecule in the DFT code, with a search for lower electronic states (38 atoms): 25 s on 16 vCPUs (AMD EPYC).", "rev-vdW-DF2 single point of a molecule in the DFT code, with a search for lower electronic states (10 atoms): 25 s on 8 vCPUs (Intel Xeon).", "optB88-vdW single point of a molecule in the DFT code, with a search for lower electronic states (10 atoms): 25 s on 8 vCPUs (Intel Xeon)."]}